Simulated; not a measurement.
{"material": "amorphous SiO₂/largely crystalline HfO₂ with an oxide layer of 50% Ca and 50% Sc", "family": "dipole layers between amorphous silica and largely crystalline hafnia", "design": {"dopant": "Sc", "codopant": "Ca", "share": 50}, "added_cations_1e14_per_cm2": {"Ca": 3.63, "Sc": 3.63}, "method": "Learned potentials made this structure. NEP89 quenched the two films, and PET-MAD relaxed them, and then, with every mass set to 25 u, melted the middle of the stack at 5000 K, held it at 3200 K for 4.5 ps, cooled it to 1400 K in 9 ps and then to 100 K, and relaxed it. r²SCAN at 500 eV (PAW, Γ point, dipole correction) then relaxed it for up to 12 steps, towards 0.12 eV/Å. Atoms tagged 0 stayed where the potentials put them, and those tagged 2 moved as one body. The undoped stacks' and crystalline oxides' values were calculated beforehand in the DFT code, with the same PAW files. A threshold shift is the vacuum step of a blank, which is the same stack with a layer of HfO₂, less this stack's.", "check_against_measurements": "This method missed its check: for six elements, differences between mean shifts were 0.32 V off, where 0.25 was allowed and predicting no change gives 0.44. That supports a large change's direction, and not its size. The other quantities are unchecked. No measured shift was compared for Ca. Measured with Sc alone, in other stacks: −0.05 V for a whole film of its oxide, with fixed charge taken out (Adachi et al., ECS Transactions 11(4), 157, 2007).", "limits": "There is no silicon channel, gate metal or fixed charge, and the layer was put at the interface by hand. The potentials have no explicit long-range electrostatics. PET-MAD's energies favour large dipoles more than r²SCAN's do, so it probably exaggerates differences between layers. The slab's free faces can set its gap. The melt's height is fixed by an assumed volume for each oxide, which the added thickness mostly repeats.", "note": "This is one small glass. Its step scatters from glass to glass by 0.6 to 1.2 V, depending on the layer, so only the mean of many is a prediction. A state's shares are as the DFT code divides it among the atoms, and another division would give other shares.", "zero_of_the_shifts": "The blank only adds HfO₂ to HfO₂, which should shift nothing, yet its vacuum step lies 0.26 ± 0.05 V from that of the stack with no layer, for an unknown cause. So the zero of these shifts is unsure by about that much, and those from the blank were mostly more negative than the measured ones.", "threshold_shift_of_all_cells_V": {"mean": -0.496, "standard_error": 0.076, "cells": 128, "mean_from_the_stack_with_no_layer": -0.231}, "r2SCAN": {"vacuum_step_hafnia_less_silica_eV": -0.509, "slab_gap_eV": 3.793, "highest_filled_state_shares": {"Si": 0.0, "O": 0.96, "Hf": 0.04, "Ca": 0.0, "Sc": 0.0}, "lowest_empty_state_shares": {"Si": 0.02, "O": 0.27, "Hf": 0.09, "Ca": 0.0, "Sc": 0.61}, "threshold_shift_V": -1.107, "largest_force_left_eV_per_angstrom": 0.107, "dopants": {"Ca": {"effective_coordination_number": 5.08, "oxygen_bond_angstrom": 2.341, "share_of_its_oxygens_on_Si": 0.37, "share_of_its_oxygens_on_Hf": 0.74}, "Sc": {"effective_coordination_number": 4.55, "oxygen_bond_angstrom": 2.043, "share_of_its_oxygens_on_Si": 0.64, "share_of_its_oxygens_on_Hf": 0.43}}, "Si_O_Si_bridges": 41, "oxygens_on_one_Si": 14, "O_O_bonds": 0}, "structure_from_the_learned_potentials": {"cell_angstrom": [10.5, 10.5, 29.0], "elements": "Si O Si O O O O O O Si O O O O Si Si O Si O Si O O O O Si O Si Si O O Si O O Si Si Si O O O Si O Si O O O Si Si Si Si O O O O O O O O O O O Si Si O O Si O O Si O O O O Hf O O O O O O O O O O O Hf Hf Hf O Hf O O O O O Hf Hf O O Hf O Hf O O O Hf O O O O Hf Hf O O Hf O O O O Hf Hf O O Hf Hf O O Hf O O Hf O O O Hf Hf O O O Hf O Hf O Hf O Ca O Ca O O Sc Sc O O O Sc Ca Sc O Ca O O O", "tags": "111010101100101011100001100001100000100110101101111001101110001000011100111121222112111212221112212122221211222122212111211211122111122112212222111111111111111111", "positions_angstrom": [[3.571, 8.06, 14.583], [1.876, 9.404, 12.606], [2.602, 8.158, 11.939], [9.895, 1.526, 6.377], [9.298, 2.415, 12.305], [2.95, 8.216, 5.655], [3.773, 7.71, 12.973], [3.954, 6.67, 9.079], [9.45, 5.983, 17.985], [10.235, 1.095, 12.288], [7.539, 0.433, 5.608], [5.524, 9.154, 5.58], [1.515, 6.965, 11.814], [8.316, 4.594, 8.02], [6.276, 9.771, 10.899], [4.426, 3.384, 8.902], [5.32, 0.555, 10.603], [7.238, 4.48, 9.192], [0.193, 0.9, 10.702], [0.412, 2.685, 6.92], [1.203, 8.597, 7.566], [1.874, 0.763, 8.544], [1.94, 2.366, 6.503], [7.263, 5.819, 10.166], [8.195, 5.936, 11.48], [10.326, 4.081, 6.355], [7.068, 9.426, 6.05], [8.041, 10.284, 8.649], [0.317, 2.795, 8.548], [5.646, 8.486, 10.145], [5.671, 2.117, 16.509], [9.375, 7.399, 7.6], [2.1, 6.208, 7.149], [9.219, 7.242, 5.983], [4.06, 9.236, 6.309], [2.875, 1.327, 7.354], [5.632, 0.922, 17.724], [3.12, 4.274, 8.574], [8.546, 5.795, 5.658], [7.974, 3.129, 11.794], [6.507, 9.667, 12.495], [1.636, 7.568, 6.376], [8.044, 7.13, 12.528], [5.764, 4.244, 8.549], [7.807, 3.327, 10.2], [5.283, 1.916, 11.538], [8.265, 1.59, 6.485], [4.26, 8.234, 9.34], [0.513, 6.667, 10.589], [4.764, 3.042, 10.504], [7.713, 10.075, 10.202], [0.289, 7.352, 5.45], [3.415, 0.221, 6.31], [9.769, 5.8, 11.112], [3.135, 8.7, 10.467], [9.588, 9.929, 8.314], [6.702, 2.265, 12.242], [2.147, 2.517, 10.532], [0.968, 1.234, 13.34], [7.849, 1.303, 8.064], [10.303, 8.498, 8.363], [2.657, 5.803, 8.623], [1.355, 5.826, 9.544], [7.112, 9.356, 7.682], [8.732, 4.411, 6.476], [4.313, 8.902, 7.86], [8.168, 8.371, 5.448], [1.098, 1.823, 9.598], [4.458, 1.418, 12.846], [10.481, 8.039, 9.908], [4.19, 2.051, 8.0], [7.878, 3.098, 5.984], [4.153, 9.905, 18.321], [9.61, 0.69, 17.921], [0.773, 5.942, 19.907], [6.977, 8.998, 15.101], [0.728, 4.249, 23.551], [6.49, 1.385, 15.341], [4.23, 4.249, 23.551], [0.729, 9.498, 23.551], [9.481, 1.84, 21.542], [2.584, 0.796, 17.936], [6.393, 3.282, 17.438], [7.73, 9.497, 23.55], [6.224, 7.372, 16.096], [0.641, 7.189, 16.272], [5.963, 7.323, 19.424], [4.231, 9.498, 23.551], [2.466, 7.32, 19.414], [5.98, 9.815, 21.731], [5.978, 1.842, 21.542], [9.481, 9.814, 21.73], [5.72, 8.65, 17.656], [4.449, 6.942, 15.384], [0.576, 4.609, 18.324], [2.479, 8.347, 23.122], [4.226, 7.057, 23.489], [2.544, 8.734, 17.85], [9.481, 3.098, 23.124], [0.676, 3.239, 19.795], [4.23, 5.682, 22.021], [7.732, 4.248, 23.552], [7.732, 7.056, 23.492], [4.231, 1.808, 23.498], [9.513, 7.441, 19.411], [2.48, 4.567, 21.733], [6.173, 6.068, 17.76], [4.281, 0.674, 19.925], [9.481, 4.562, 21.729], [5.98, 3.097, 23.125], [9.481, 8.347, 23.122], [7.659, 0.769, 19.821], [0.73, 7.056, 23.495], [4.231, 0.436, 22.026], [2.474, 7.093, 21.537], [1.874, 6.212, 17.626], [0.731, 1.807, 23.497], [2.078, 3.431, 17.681], [7.788, 4.699, 18.242], [0.788, 10.035, 18.079], [2.482, 1.845, 21.543], [4.247, 8.519, 19.758], [9.432, 1.999, 19.419], [2.48, 3.099, 23.126], [0.783, 0.73, 19.855], [0.729, 8.532, 19.655], [2.463, 2.193, 19.427], [5.981, 4.565, 21.733], [5.981, 7.091, 21.539], [5.983, 2.107, 19.486], [7.767, 8.393, 19.299], [7.657, 5.92, 19.896], [7.652, 3.303, 19.69], [7.731, 0.432, 22.024], [0.73, 5.684, 22.021], [0.038, 5.505, 15.483], [4.154, 6.022, 19.713], [7.73, 1.806, 23.493], [0.732, 0.435, 22.024], [9.425, 3.464, 17.881], [7.732, 5.682, 22.022], [9.483, 7.09, 21.539], [5.98, 8.348, 23.121], [2.481, 9.819, 21.734], [2.616, 0.808, 11.768], [9.478, 10.285, 12.933], [4.084, 4.636, 17.652], [4.118, 9.561, 14.904], [4.239, 2.669, 16.089], [8.198, 8.864, 13.517], [5.589, 0.127, 14.131], [0.977, 10.396, 15.99], [9.8, 7.973, 14.558], [7.581, 6.074, 15.469], [9.067, 5.994, 14.306], [7.72, 10.042, 17.737], [0.685, 9.686, 14.222], [10.029, 8.432, 17.456], [2.146, 1.884, 15.924], [1.992, 7.949, 14.964], [4.262, 3.174, 19.369], [7.991, 4.628, 12.493]]}, "structure_after_r2SCAN": {"cell_angstrom": [10.5, 10.5, 29.0], "elements": "Si O Si O O O O O O Si O O O O Si Si O Si O Si O O O O Si O Si Si O O Si O O Si Si Si O O O Si O Si O O O Si Si Si Si O O O O O O O O O O O Si Si O O Si O O Si O O O O Hf O O O O O O O O O O O Hf Hf Hf O Hf O O O O O Hf Hf O O Hf O Hf O O O Hf O O O O Hf Hf O O Hf O O O O Hf Hf O O Hf Hf O O Hf O O Hf O O O Hf Hf O O O Hf O Hf O Hf O Ca O Ca O O Sc Sc O O O Sc Ca Sc O Ca O O O", "tags": "111010101100101011100001100001100000100110101101111001101110001000011100111121222112111212221112212122221211222122212111211211122111122112212222111111111111111111", "positions_angstrom": [[3.348, 8.205, 14.5], [1.638, 9.487, 12.416], [2.446, 8.249, 11.844], [9.895, 1.526, 6.377], [9.27, 2.584, 12.3], [2.95, 8.216, 5.655], [3.631, 7.919, 12.896], [3.954, 6.67, 9.079], [9.082, 6.223, 17.781], [10.146, 1.228, 12.241], [7.539, 0.433, 5.608], [5.524, 9.154, 5.58], [1.452, 6.974, 11.794], [8.316, 4.594, 8.02], [6.216, 9.832, 10.85], [4.426, 3.384, 8.902], [5.325, 0.645, 10.51], [7.222, 4.522, 9.172], [0.116, 1.005, 10.673], [0.412, 2.685, 6.92], [1.203, 8.597, 7.566], [1.874, 0.763, 8.544], [1.94, 2.366, 6.503], [7.212, 5.894, 10.088], [8.122, 6.03, 11.41], [10.326, 4.081, 6.355], [7.068, 9.426, 6.05], [8.041, 10.284, 8.649], [0.317, 2.795, 8.548], [5.576, 8.528, 10.152], [5.326, 2.359, 16.305], [9.375, 7.399, 7.6], [2.1, 6.208, 7.149], [9.219, 7.242, 5.983], [4.06, 9.236, 6.309], [2.875, 1.327, 7.354], [5.233, 1.181, 17.52], [3.12, 4.274, 8.574], [8.546, 5.795, 5.658], [7.916, 3.232, 11.789], [6.38, 9.757, 12.446], [1.636, 7.568, 6.376], [7.958, 7.251, 12.415], [5.764, 4.244, 8.549], [7.785, 3.393, 10.194], [5.262, 1.961, 11.502], [8.265, 1.59, 6.485], [4.213, 8.242, 9.332], [0.469, 6.645, 10.566], [4.743, 3.111, 10.504], [7.688, 10.068, 10.194], [0.289, 7.352, 5.45], [3.415, 0.221, 6.31], [9.693, 5.81, 11.062], [3.026, 8.713, 10.37], [9.588, 9.929, 8.314], [6.673, 2.326, 12.219], [2.162, 2.525, 10.498], [0.873, 1.353, 13.298], [7.849, 1.303, 8.064], [10.303, 8.498, 8.363], [2.657, 5.803, 8.623], [1.342, 5.817, 9.534], [7.112, 9.356, 7.682], [8.732, 4.411, 6.476], [4.313, 8.902, 7.86], [8.168, 8.371, 5.448], [1.097, 1.832, 9.585], [4.421, 1.457, 12.779], [10.459, 8.034, 9.9], [4.19, 2.051, 8.0], [7.878, 3.098, 5.984], [3.77, 10.149, 18.104], [9.241, 0.927, 17.72], [0.382, 6.195, 19.689], [6.805, 9.194, 15.01], [0.331, 4.522, 23.335], [6.244, 1.603, 15.224], [3.833, 4.522, 23.335], [0.332, 9.771, 23.336], [9.084, 2.113, 21.326], [2.197, 1.028, 17.726], [6.007, 3.558, 17.207], [7.332, 9.77, 23.335], [5.939, 7.569, 15.964], [0.353, 7.419, 16.149], [5.582, 7.591, 19.232], [3.834, 9.771, 23.335], [2.096, 7.568, 19.222], [5.583, 10.088, 21.516], [5.581, 2.115, 21.326], [9.084, 10.088, 21.515], [5.348, 8.888, 17.447], [4.186, 7.042, 15.266], [0.205, 4.837, 18.097], [2.082, 8.62, 22.906], [3.829, 7.33, 23.273], [2.166, 8.96, 17.643], [9.084, 3.371, 22.908], [0.3, 3.492, 19.571], [3.833, 5.956, 21.805], [7.335, 4.521, 23.336], [7.335, 7.329, 23.276], [3.834, 2.081, 23.282], [9.137, 7.679, 19.21], [2.082, 4.84, 21.517], [5.806, 6.308, 17.583], [3.876, 0.942, 19.703], [9.084, 4.835, 21.513], [5.583, 3.37, 22.909], [9.084, 8.62, 22.907], [7.262, 1.031, 19.593], [0.333, 7.329, 23.28], [3.834, 0.709, 21.81], [2.077, 7.366, 21.322], [1.571, 6.421, 17.466], [0.334, 2.08, 23.281], [1.706, 3.654, 17.444], [7.421, 4.951, 18.037], [0.413, 10.273, 17.919], [2.085, 2.118, 21.327], [3.872, 8.793, 19.554], [9.045, 2.25, 19.204], [2.083, 3.372, 22.91], [0.397, 0.991, 19.65], [0.353, 8.789, 19.477], [2.092, 2.439, 19.21], [5.584, 4.838, 21.517], [5.584, 7.364, 21.324], [5.594, 2.372, 19.283], [7.394, 8.646, 19.065], [7.286, 6.186, 19.685], [7.263, 3.563, 19.475], [7.334, 0.706, 21.808], [0.332, 5.958, 21.806], [-0.208, 5.669, 15.428], [3.782, 6.288, 19.508], [7.333, 2.079, 23.278], [0.334, 0.708, 21.809], [9.042, 3.697, 17.667], [7.335, 5.955, 21.806], [9.086, 7.363, 21.324], [5.583, 8.621, 22.905], [2.084, 10.092, 21.518], [2.545, 0.898, 11.835], [9.332, 10.442, 12.851], [3.706, 4.894, 17.413], [3.91, 9.689, 14.866], [3.899, 2.854, 15.815], [8.059, 8.996, 13.435], [5.461, 0.195, 14.115], [0.64, 10.567, 15.828], [9.609, 8.102, 14.443], [7.318, 6.276, 15.353], [8.832, 6.096, 14.238], [7.342, 10.306, 17.52], [0.502, 9.79, 14.104], [9.694, 8.646, 17.276], [1.779, 2.109, 15.707], [1.763, 8.11, 14.824], [3.876, 3.439, 19.135], [7.87, 4.746, 12.454]]}, "run_times": ["melt and quench of 2 cells with the learned potential PET-MAD, 64 runs (162 atoms): 2,606 to 8,072 s each on 4 vCPUs (AMD EPYC, Intel Xeon).", "r²SCAN relaxation, 128 runs (162 atoms): 84 to 991 s each on 16 vCPUs (AMD EPYC, Intel Xeon).", "HSE06 single point, 4 runs (162 atoms): 425 to 813 s each on 16 vCPUs (AMD EPYC, Intel Xeon)."]}